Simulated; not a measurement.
{"property": "binding of a point defect to a dislocation", "host": "C", "host_structure": "diamond-cubic", "dislocation": "90° Shockley partial", "burgers_vector": "1/6⟨112⟩, 1.45 Å long", "line": "⟨110⟩", "glide_plane": "{111}", "form": "glide set, with the double-period reconstruction", "defect": "Sn in place of C", "series": ["Substitutes for C, and its vacancy, at the 90° Shockley partial (double period) in diamond, by defect", "Sn in place of C at the dislocations of diamond, by dislocation", "Substitutional Sn at the 90° Shockley partial (double period) in diamond-cubic elements, by host"], "definition": "The defect's energy in the perfect crystal less that at its best place found at the core, each over the same cell without it, so that a positive value means attraction. The defect is defined by the atoms added and removed, and may take any shape. The main value has the Fermi level at the middle of each method's own gap, and on each side the charge that HSE06 makes stable there, among those found. The cores' own bands keep their filling.", "cell": "A periodic cell of 576 atoms, 10.1 Å long along the line, has two straight dislocations of opposite sign, joined by a ribbon of intrinsic stacking fault. Each lies 12 Å from the nearest other, and the cell was strained to cancel its mean stress, except along the line. One dislocation takes the defect.", "method": "Plane-wave PAW DFT in our DFT code, at 0 K, with no vibrations or spin–orbit coupling. Every run has a cutoff of 330 eV (the middle of its fade, and below the program's default for many elements) and Gaussian smearing of 0.01 eV. r²SCAN relaxed the structures, at its own lattice. The values in HSE06 and a dielectric-dependent r²SCAN hybrid (17.3% exact exchange, which is 1/ε∞ in r²SCAN) are single points on those. Each supercell's energy follows our DFT code's search for lower electronic states, magnetic ones included. The reference is a perfect supercell of 576 atoms with the same length along the line. Forces are under 0.02 eV/Å, at the k-point (¼, ¼, ¼). Charged cells have Kumagai and Oba's correction, with r²SCAN's static permittivity (a mean of 5.8), and the two cells are aligned by the potential at the atoms farthest from the cores. A charge counts only where our own test finds its carriers bound to the defect, and not spread through the cell or along a core. A carrier that only a hybrid's own relaxation would trap is missed.", "search": "At the core the learned potential PET-MAD made 79 relaxations, from unlike sites and from random leaps. At each charge of the main search another learned potential relaxed 58 starts. DFT relaxed 12 structures: the lowest of those and some sites picked for their strain or bonding, and at other charges its own lowest. The perfect crystal was searched likewise, with 2 in DFT.", "known_errors": "This kind of calculation missed its small check against measurements. In Si, r²SCAN binds neutral O 44% and neutral B 90% more strongly than measured, and neutral Au 53% more weakly, though measurements average over sites. A weaker check of sites, mostly against images of nitride alloys, passed with 9 of 10: in eight cases in GaN, AlN and diamond (four from one experiment) r²SCAN puts the solute on the observed side of the core, as its size alone would, and in GaN it picks the dislocation that gathers more Al, but not the one that gathers more Mg. Binding energies in other hosts, and the charge levels, are unchecked. In 15 repeats, a cell with 1.8 times the atoms changed r²SCAN's binding by 0.025 eV (3%) on average, and by up to 0.08 eV (20%) for a charged dopant in GaAs. In 5, a longer line changed it by 0.016 eV (1%) on average. In 29 random cases, two searches from different seeds, one twice as wide and neither with exchanges of atoms, gave main values within 0.05 eV in 25. For a vacancy and an interstitial in SiC they differed by 0.6 and 0.7 eV (19 and 66%). In 6 cases the energy at some charge differed by over 0.1 eV, so the other charges and the levels are less sure. On 67 bindings in 14 semiconductors, r²SCAN in VASP differed by 0.024 eV (2%) on average, and at most by 0.18 eV (43%), for Cu in InP. That leaves out five in which VASP ended in another spin state, and those in which it gave no value. In 58 tests of r²SCAN, PBEsol and RPBE on small cells, these settings gave forces within 0.5% of those at 600 eV with the default cores.", "doubts": ["Some of these results are doubtful; see the notes after them."], "charge": {"at_the_core": 0, "in_the_perfect_crystal": 0}, "binding_energy_eV": {"r²SCAN": 5.01, "HSE06": 4.86, "dielectric-dependent r²SCAN hybrid": 5.0}, "agreement": "All find attraction. They span 0.15 eV, or 3% of their mean size.", "by_charge": {"+1": {"r²SCAN at the core": "5 C at 1.94–2.13 Å, 1.0 μB", "r²SCAN in the perfect crystal": "leaves holes in a band"}, "0": {"r²SCAN at the core": "6 C at 1.95–2.43 Å, 0.0 μB", "r²SCAN in the perfect crystal": "4 C at 1.88 Å, 0.0 μB", "binding_eV": {"r²SCAN": 5.01, "HSE06": 4.86}}, "−1": {"r²SCAN at the core": "5 C at 1.94–2.11 Å, 1.0 μB", "r²SCAN in the perfect crystal": "not calculated"}, "−2": {"r²SCAN at the core": "5 C at 1.94–2.12 Å, 0.0 μB, but not stable while the clean core is neutral, so the core itself may hold these carriers", "r²SCAN in the perfect crystal": "not calculated"}}, "charge_levels": {"about": "Transitions between the charges that count, in eV above the perfect crystal's valence edge, so with no shallow, hydrogen-like ones. HSE06 has only the charges that r²SCAN makes stable in or near its gap, at the core or in the crystal. The core's are given only within the window in which the clean core stays neutral, as judged by the clean array's bands and by opening a bond to trap two carriers.", "r²SCAN": {"crystal's_gap": 4.38, "in_the_perfect_crystal": "none found", "window": [0.01, 3.88], "at_the_core": {"+1/0": 0.06, "0/−1": 2.63}, "binding_eV_with_the_Fermi_level_at_the_window's_ends": [5.06, 6.26]}, "HSE06": {"crystal's_gap": 5.29, "in_the_perfect_crystal": "none found", "window": [0.01, 4.81], "at_the_core": {"+1/0": 0.3, "0/−1": 3.3}, "binding_eV_with_the_Fermi_level_at_the_window's_ends": [5.15, 6.37]}}, "by_place": {"about": "r²SCAN's binding at each unlike place that it relaxed, with the charge 0 there and in the perfect crystal.", "columns": ["x from the core's middle (Å)", "y", "the clean site's volume (% over the crystal's)", "nearest atoms", "binding (eV)"], "rows": [[0.0, -0.2, 3.4, "6 C at 1.95–2.43 Å", 5.01], [1.4, 1.9, 11.8, "4 C at 1.93–1.96 Å", 4.96], [0.1, 1.5, 10.9, "4 C at 1.91–1.93 Å", 4.19], [-0.8, 1.9, 9.0, "4 C at 1.91–1.94 Å", 4.13], [0.4, -0.6, 2.6, "4 C at 1.86–1.98 Å", 2.16], [5.8, -6.2, -0.3, "4 C at 1.88 Å", -0.13, "between the dislocations"], [-1.4, -2.7, -7.9, "4 C at 1.85–1.89 Å", -2.97]]}, "structures_in_r²SCAN": {"about": "Of the main states. Atoms are given in Å from the guest, with z along the line, and at the core y normal to {111}. The crystal's nearest neighbours are 1.54 Å apart. A Löwdin charge depends on its basis, and suits only a comparison of the two places.", "clean_core": {"period_ang": 5.03, "in_5.03_ang_of_line": {"rings_of_3_4_5_or_7_atoms": {"5": 4, "7": 8}, "atoms_without_their_four_usual_neighbours": {}}, "shortest_and_longest_bonds_ang": {"C–C": [1.48, 1.71]}, "least_and_greatest_bond_angle_deg": [94, 133]}, "at_the_core": {"ang_from_the_core's_middle": 0.2, "side": "level with its middle", "clean_site's_Voronoi_volume_percent_over_the_crystal's": 3.4, "clean_site's_neighbours": {"C": 4}, "electron's_potential_energy_at_the_clean_site_over_the_far_atoms'_eV": -0.09, "nearest_atoms": "6 C at 1.95–2.43 Å", "ang_off_its_site": 0.46, "host_atoms_that_moved_over_0.3_bonds": 1, "Lowdin_charge_e": 1.27, "moment_added_to_the_cell_muB": 0.0, "atoms": ["Sn 0.00 0.00 0.00", "C 0.11 1.95 -0.03", "C -0.38 -0.56 1.92", "C -2.02 -0.50 -0.06", "C 2.04 -0.43 -0.05", "C -0.48 -0.61 -2.17", "C -0.03 -1.99 1.40", "C -0.06 -1.99 -1.45", "C 0.70 -2.41 -0.02", "C -0.66 2.23 1.26", "C -0.66 2.25 -1.31", "C 0.59 0.23 -2.64"]}, "in_the_perfect_crystal": {"nearest_atoms": "4 C at 1.88 Å", "ang_off_its_site": 0.01, "host_atoms_that_moved_over_0.3_bonds": 0, "Lowdin_charge_e": 1.38, "moment_added_to_the_cell_muB": 0.0, "relaxation_volume_from_the_cell's_pressure_ang3": 17.1, "atoms": ["Sn 0.00 0.00 0.00", "C 0.90 -0.63 1.53", "C 0.90 -0.63 -1.53", "C 0.01 1.88 0.00", "C -1.77 -0.63 0.00", "C 0.03 -0.02 2.59", "C 0.03 -0.02 -2.59", "C -2.26 -0.02 1.28", "C -2.26 -0.02 -1.28", "C -0.74 2.14 1.28", "C -0.74 2.14 -1.28", "C 1.49 2.14 0.00", "C -1.52 -2.12 0.00", "C 2.25 -0.02 1.32", "C 2.25 -0.02 -1.32", "C 0.77 -2.12 1.32", "C 0.77 -2.12 -1.32"]}}, "notes_on_the_results": {"doubts": ["Atoms over two bonds from the defect moved by up to 0.5 Å, so the core has shifted or been rebuilt, and the value holds for one defect in each 10 Å of line."]}, "run_times": ["r²SCAN relaxation of the host alone in the dipole's cell, with a search for lower electronic states, in our DFT code (576 atoms): 310 s on 8 vCPUs (AMD EPYC).", "a search of a defect's sites and shapes, with the learned potential PET-MAD, 2 runs (576 atoms): 537 to 571 s each on 16 vCPUs (AMD EPYC).", "r²SCAN relaxation of the defect in the dipole's cell, with a search for lower electronic states, in our DFT code, 12 runs (576 atoms): 14 to 26 s each on one H100.", "relaxations with a learned potential, and not DFT, 9 runs (576 atoms): 8 to 29 s each on one shared H100.", "r²SCAN relaxation of the host after the guest has left, in the dipole's cell, with a search for lower electronic states, in our DFT code, 4 runs (576 atoms): 18 to 20 s each on one H100.", "HSE06 single point of the defect in the dipole's cell, with a search for lower electronic states, in our DFT code, 4 runs (576 atoms): 22 to 26 s each on one H100.", "HSE06 single point of the host alone in the dipole's cell, with a search for lower electronic states, in our DFT code (576 atoms): 22 s on one H200.", "r²SCAN relaxation of carriers that the clean core traps, in the dipole's cell, with a search for lower electronic states, in our DFT code, 2 runs (576 atoms): 314 to 429 s each on 8 vCPUs (AMD EPYC).", "dielectric-dependent r²SCAN hybrid single point of the defect in the dipole's cell, with a search for lower electronic states, in our DFT code (576 atoms): 27 s on one H100.", "dielectric-dependent r²SCAN hybrid single point of the host alone in the dipole's cell, with a search for lower electronic states, in our DFT code (576 atoms): 29 s on one H100.", "r²SCAN relaxation of the host alone in the perfect supercell, with a search for lower electronic states, in our DFT code (576 atoms): 261 s on 8 vCPUs (AMD EPYC).", "r²SCAN relaxation of the defect in the perfect supercell, with a search for lower electronic states, in our DFT code, 2 runs (576 atoms): 289 to 456 s each on 8 vCPUs (AMD EPYC).", "HSE06 single point of the defect in the perfect supercell, with a search for lower electronic states, in our DFT code (576 atoms): 25 s on one H100.", "HSE06 single point of the host alone in the perfect supercell, with a search for lower electronic states, in our DFT code (576 atoms): 25 s on one H200.", "dielectric-dependent r²SCAN hybrid single point of the defect in the perfect supercell, with a search for lower electronic states, in our DFT code (576 atoms): 28 s on one H200.", "dielectric-dependent r²SCAN hybrid single point of the host alone in the perfect supercell, with a search for lower electronic states, in our DFT code (576 atoms): 42 s on one H200."]}